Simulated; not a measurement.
{"material": "amorphous As₃₉Te₆₁", "family": "selector and phase-change alloys", "design": {"base": "Te", "second": "As", "second_percent": 39, "third": null, "third_percent": 0, "fourth": null, "fourth_percent": 0}, "nominal_atomic_percent": {"As": 39.0, "Te": 61.0}, "method": "One cell of this glass, which learned potentials quenched from the melt and DFT then relaxed. One cell's values scatter about the glass's. The melts were cooled under a load, which was chosen to bring six trial glasses near their measured densities. So fast a quench leaves more disorder than a real glass has, and the composition may really crystallise or unmix. VASP then calculated the cells in r²SCAN+rVV10 at one k-point, without spin. A cell counts as relaxed if no force is over 0.15 eV/Å. A learned potential proposes how the ions follow a strain or a field, and directions in which it slides are pinned. That can leave one cell's modulus a fifth too high. The moduli are Voigt's averages, an upper bound. Neighbours are counted within 0.4 Å of the sum of their covalent radii but not across four-membered rings, and their means are over the atoms. The mean bond length averages each kind of bond's median. The formation energy is from the elements' crystals and molecules, whose runs had their own cutoff and k-meshes, with no correction. The electrons' responses are plain r²SCAN's. The spectrum is of independent electrons on a finer mesh, with the empty bands raised by HSE06's shift. Tauc's line is fitted where α is 100,000 to 400,000 per cm. The index is at 1550 nm, from that spectrum alone. The index leaves out the defects' absorption, below the Tauc gap or under 0.25 eV in r²SCAN. A nearly gapless cell's index can be a fifth from the others'.", "check_against_measurements": {"summary": "Against measurements on chalcogenide films and glasses, this method's mean error, and its root-mean-square error in a change, were: density 3% low and 4% (32 cases, and 1 with no value); Young's modulus 14% low and 20% (32 cases); index 7% high and 11% (18 cases); dielectric constant κ 4% high and 24% (8 cases, and 2 with no value); Tauc gap 22% low and 29% (27 cases). Over amorphous materials of all sorts, they were 1% high and 2% for 50 bond lengths, and 1% high and 13% for 53 coordination numbers. Between like materials the Tauc gap did no better than predicting no change. There were too few cases to judge dielectric constant κ. No formation energy or thermal conductivity was compared.", "properties": {"density": {"bar": "met", "least_change_taken_as_resolved": "10%"}, "Young's modulus": {"bar": "missed, with an error in a change of 20%, against a bar of 13% and 44% for predicting no change", "least_change_taken_as_resolved": "22%"}, "refractive index": {"bar": "missed, with an error in a change of 11%, against a bar of 3.5% and 22% for predicting no change", "least_change_taken_as_resolved": "13%"}, "mean bond length": {"bar": "missed, with an error in a change of 2.7% among films, against a bar of 2% and 22% for predicting no change", "least_change_taken_as_resolved": "4%"}, "mean coordination number": {"bar": "missed, with an error in a change of 13% (15% among films), against a bar of 10% and 69% for predicting no change", "least_change_taken_as_resolved": "17%"}}, "failed": {"Tauc gap, between like materials": "an error in a change of 29%, against a bar of 9% and 24% for predicting no change"}}, "atoms_in_the_cell": {"As": 38, "Te": 60}, "density_g_per_cm3": 5.504, "youngs_modulus_gpa": 22.254, "mean_coordination": 2.531, "mean_bond_length_angstrom": 2.694, "formation_energy_ev_per_atom": 0.115, "bulk_modulus_gpa": 15.998, "shear_modulus_gpa": 8.774, "failures": [], "structure_from_the_learned_potential": {"cubic_cell_side_angstrom": 14.552, "positions_angstrom": {"As": [[11.313, 13.0, 13.917], [5.839, 5.726, 2.543], [11.464, 6.045, 1.492], [0.189, 12.367, 0.064], [11.731, 8.287, 2.497], [9.188, 5.384, 12.23], [8.047, 1.121, 7.507], [1.816, 7.865, 3.453], [2.243, 1.347, 4.497], [8.371, 1.273, 13.682], [7.855, 6.806, 10.638], [0.575, 6.699, 1.551], [12.622, 11.432, 10.04], [13.462, 5.256, 2.706], [4.675, 6.014, 12.502], [9.992, 2.105, 8.623], [9.268, 11.541, 2.103], [7.182, 10.723, 1.096], [7.826, 12.587, 5.589], [9.796, 14.043, 5.08], [4.119, 9.378, 10.963], [0.996, 0.833, 8.18], [13.895, 4.196, 9.749], [8.295, 3.787, 1.337], [5.851, 7.349, 6.623], [2.81, 1.885, 6.876], [3.128, 12.988, 9.224], [0.641, 11.391, 3.734], [8.262, 4.76, 6.268], [6.002, 12.505, 12.515], [9.396, 6.669, 7.565], [13.414, 14.318, 13.898], [10.124, 2.819, 14.508], [12.458, 7.415, 10.742], [6.193, 13.366, 3.865], [1.387, 2.09, 12.828], [5.778, 5.457, 10.365], [8.881, 10.675, 4.39]], "Te": [[8.945, 14.513, 2.585], [3.833, 12.758, 4.86], [6.785, 3.398, 8.028], [3.27, 0.049, 13.217], [5.077, 3.57, 13.412], [2.516, 3.918, 3.737], [4.799, 1.95, 1.92], [14.2, 1.545, 4.391], [1.591, 8.384, 13.006], [11.283, 1.305, 1.784], [9.758, 4.984, 3.212], [5.886, 9.869, 3.392], [3.97, 7.013, 1.407], [2.562, 3.677, 0.063], [10.447, 3.279, 6.282], [4.441, 14.352, 7.105], [2.293, 10.115, 2.157], [7.944, 5.998, 14.477], [1.214, 9.777, 10.519], [2.077, 13.93, 1.111], [9.713, 14.101, 12.1], [7.858, 8.821, 7.487], [4.29, 10.676, 13.328], [6.141, 13.07, 0.589], [4.325, 7.024, 8.782], [11.78, 9.199, 8.884], [1.549, 11.346, 7.746], [13.584, 6.06, 6.02], [14.367, 9.175, 4.892], [1.739, 12.44, 11.784], [2.126, 5.935, 11.655], [10.561, 7.775, 12.511], [11.239, 11.811, 5.09], [7.803, 2.798, 11.651], [13.655, 4.035, 13.028], [7.277, 14.143, 9.484], [8.199, 11.05, 12.088], [0.344, 6.409, 8.548], [10.384, 12.435, 9.035], [2.341, 2.952, 10.536], [11.745, 0.188, 8.114], [0.237, 13.51, 6.417], [6.116, 1.472, 4.275], [13.99, 14.423, 11.344], [7.485, 7.595, 3.569], [13.815, 2.699, 7.431], [10.957, 7.473, 5.641], [4.132, 9.126, 6.001], [12.081, 10.854, 12.591], [13.535, 8.505, 0.587], [4.901, 4.778, 4.882], [1.912, 5.258, 6.304], [6.681, 8.628, 12.244], [5.153, 11.27, 9.417], [12.064, 2.13, 11.794], [4.906, 1.066, 10.087], [9.936, 9.254, 0.874], [13.888, 3.047, 1.246], [13.157, 12.221, 2.222], [11.443, 5.261, 9.606]]}}, "structure_relaxed_by_dft": {"cubic_cell_side_angstrom": 14.688, "positions_angstrom": {"As": [[11.396, 13.269, 14.038], [5.772, 5.807, 2.433], [11.539, 6.102, 1.565], [0.114, 12.444, 14.616], [11.68, 8.456, 2.287], [8.847, 4.957, 12.437], [8.399, 1.078, 7.648], [1.759, 7.82, 3.258], [2.433, 1.571, 4.421], [8.47, 1.317, 13.928], [7.708, 6.68, 10.931], [0.519, 6.698, 1.366], [12.716, 11.806, 10.121], [13.579, 5.365, 2.751], [4.644, 6.037, 12.47], [10.323, 2.171, 8.727], [9.442, 11.839, 1.758], [7.28, 11.177, 0.726], [7.816, 12.599, 5.371], [9.712, 14.15, 4.912], [3.704, 9.647, 11.185], [1.216, 0.571, 8.115], [14.625, 3.802, 9.864], [8.339, 3.73, 1.582], [6.319, 7.522, 6.485], [3.024, 1.699, 6.888], [3.318, 13.151, 9.151], [0.388, 11.284, 3.747], [8.408, 4.708, 6.396], [5.881, 12.668, 12.44], [9.647, 6.219, 7.995], [13.541, 14.513, 13.979], [10.199, 2.962, 0.026], [12.76, 8.031, 11.445], [6.234, 13.452, 3.641], [1.252, 2.244, 13.067], [5.616, 5.415, 10.277], [8.947, 10.839, 4.011]], "Te": [[9.006, 14.448, 2.293], [3.876, 12.829, 4.71], [6.931, 3.237, 8.055], [3.071, 0.203, 13.397], [4.984, 3.449, 13.633], [2.159, 4.224, 4.238], [4.758, 2.061, 1.853], [14.549, 1.063, 4.389], [1.639, 8.637, 13.283], [11.42, 1.412, 1.755], [9.858, 5.029, 3.307], [5.838, 9.817, 3.357], [4.095, 7.274, 1.197], [2.501, 3.751, 0.204], [10.514, 3.139, 6.248], [4.684, 14.318, 6.997], [2.19, 10.168, 2.17], [7.786, 5.784, 0.045], [1.189, 10.133, 10.34], [1.856, 14.076, 1.086], [9.888, 14.508, 12.236], [8.389, 8.555, 7.713], [4.047, 11.062, 13.4], [5.968, 13.438, 0.405], [4.566, 7.382, 8.751], [12.028, 9.356, 9.287], [1.752, 11.269, 7.764], [13.669, 5.779, 6.324], [14.346, 8.951, 4.696], [1.632, 12.875, 11.714], [2.032, 6.221, 12.0], [10.61, 7.445, 12.925], [11.196, 11.991, 4.98], [7.574, 2.709, 11.804], [13.459, 4.392, 13.24], [7.404, 14.223, 9.579], [8.018, 11.1, 12.827], [0.408, 6.272, 8.851], [10.53, 12.672, 8.929], [2.389, 3.044, 10.768], [11.929, 0.213, 7.952], [0.315, 13.56, 6.292], [6.236, 1.351, 4.161], [14.013, 0.049, 11.386], [7.514, 7.622, 3.56], [14.377, 2.642, 7.454], [11.358, 7.264, 6.246], [5.045, 9.811, 6.082], [11.925, 11.159, 12.586], [13.647, 8.596, 0.535], [4.765, 4.918, 4.872], [2.816, 5.803, 7.153], [6.336, 8.308, 12.606], [5.2, 11.298, 9.637], [11.899, 2.182, 12.19], [4.984, 0.864, 10.064], [10.035, 9.222, 0.32], [13.928, 3.161, 1.279], [13.231, 12.327, 2.087], [12.119, 5.618, 10.676]]}}, "run_times": ["melt and quench on a learned NEP in LAMMPS, and an anneal on PET-MAD-S 1.6, 6 runs (98 to 102 atoms): 620 to 680 s each on 4 vCPUs (Intel Xeon).", "r²SCAN+rVV10 relaxation in VASP, 6 runs (98 to 102 atoms): 934 to 2,584 s each on 16 vCPUs (AMD EPYC, Intel Xeon).", "a step, with no result, 4 runs: 104 to 144 s each on 16 vCPUs (AMD EPYC, Intel Xeon).", "r²SCAN+rVV10 elastic constants in VASP, 6 runs (98 to 102 atoms): 768 to 1,751 s each on 16 vCPUs (AMD EPYC, Intel Xeon).", "HSE06 levels in VASP, 4 runs (98 to 102 atoms): 189 to 248 s each on 16 vCPUs (Intel Xeon).", "r²SCAN optical spectrum in VASP, 4 runs (98 to 102 atoms): 447 to 845 s each on 16 vCPUs (AMD EPYC, Intel Xeon)."]}